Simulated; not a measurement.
{"formula": "Na2CuNbS4", "space_group": "P-42m", "property": "spin–orbit splittings at the band edges", "method": {"name": "r²SCAN with spin–orbit coupling", "program": "dft", "known_error": "In our tests on 11 semiconductors with no atom heavier than tellurium, r²SCAN's split-off energies were typically 5% under the measured ones (in Carrier and Wei, arXiv:cond-mat/0403409), while its gaps are usually too narrow, and its spin splittings have had only one test against measurement (Sakano et al., arXiv:1205.3005)."}, "notes": ["The bands, and so the gap, were made self-consistent with spin–orbit coupling, with no atom moved.", "The remaining notes are on the crystal's structure and ground state.", "r²SCAN+rVV10 puts Cu's and Ag's filled d levels too high, so such a compound's gap is typically 0.6 to 1.1 eV too narrow, and can close."], "structure": {"cell": {"a": 6.809, "c": 5.504}, "sites": [["Na", "2e", 0.5, 0, 0], ["Cu", "1b", 0.5, 0.5, 0.5], ["Nb", "1d", 0.5, 0.5, 0], ["S", "4n", 0.3078, 0.3078, 0.2472]], "relaxed_in": "r²SCAN+rVV10", "starting_structure": "a calculated one from the Open Quantum Materials Database"}, "values": {"r²SCAN_gap_without_the_coupling_eV": 2.19, "r²SCAN_gap_with_the_coupling_eV": 2.18, "valence_top_at": "R", "conduction_bottom_at": "Γ", "valence_spin_splitting_meV": 0, "valence_spin_splitting_coefficient_α_eV_Å": "under 0.05", "conduction_spin_splitting_meV": 0, "conduction_spin_splitting_coefficient_α_eV_Å": "under 0.05"}, "ground_state": {"method": "r²SCAN+rVV10", "program": "dft", "energy_above_hull_meV_per_atom": 76, "magnetic_order": "none"}, "notes_on_the_results": {"notes": ["Without the coupling, neither edge is a threefold level that lies clear of the other bands, so no split-off energy is given.", "Spins at the valence edge: the band's two branches lie within 1 meV of each other. Near R they have no splitting that is linear in k, or one with a coefficient under 0.05 eV Å. The fit gives about 0.018, which is too small to be resolved here.", "Spins at the conduction edge: the band's two branches lie within 1 meV of each other. Near Γ they have no splitting that is linear in k, or one with a coefficient under 0.05 eV Å. The fit gives about 0.026, which is too small to be resolved here."]}, "run_times": {"this_property": ["r²SCAN single point, 2 runs (8 atoms): 6 s (36 k-points) and 22 s (144 k-points) on 4 vCPUs (Intel Xeon).", "r²SCAN single point with band energies, 3 runs (8 atoms, 36 k-points): from 6 s (bands at 8 k-points) to 16 s (bands at 49 k-points) on 4 vCPUs (Intel Xeon), summing to 31 s.", "r²SCAN+SOC single point with band energies (8 atoms, 36 k-points, with a search for the band edges over many further k-points): 29 s on 16 vCPUs (Intel Xeon).", "Together these used 12 vCPU-minutes."]}}